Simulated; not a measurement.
{"formula": "MgZn3O4", "space_group": "Pmn2_1", "property": "point defect", "of": {"defect": "O vacancy", "site": ["O", "2a", 0, 0.1657, 0.6195]}, "method": {"name": "HSE06 supercell at one k-point, with the atoms held where r²SCAN left them after a search in PBEsol, and corrected for its size", "program": "VASP 6.6.1, with our DFT code for the band gap and the permittivities, and pydefect 0.10.1 for the correction", "known_error": "Seven anion vacancies' levels were 0.5 eV from measured ones on average."}, "notes": ["Charges from +2 to 0 were calculated, in a supercell of 64 atoms whose images lie 10.0 Å apart. There, at one mean-value k-point, away from Γ, VASP relaxed nine defect structures with PBEsol, and then, with r²SCAN, the best at each charge that the defect held. A relaxation stops, often at its first step in the second functional, once it is predicted to gain under 4 meV more in the first or 8 meV in the second, and that gain is counted. One that runs out of steps may have up to 50 meV left. The size correction (after Kumagai and Oba) uses a static permittivity of 7.6 to 8.5 by axis. Of three sites it is on the one that is lowest at a charge of +2, by 0.24 and 0.37 eV in PBEsol. Its other charges were started only there, and on another site its levels may differ.", "The remaining notes are on the crystal's structure and ground state.", "The gap of an oxide of Zn, Cd, In or tetravalent Sn in r²SCAN is often half the real one."], "caution": "Some of these results are doubtful; see the notes after them.", "values": {"host_band_gap_eV": 3.2, "stable_charges": [2, 0], "further_charges_may_be_stable": true, "transition_levels": [{"charges": "+2/0", "above_valence_band_eV": 1.96, "below_conduction_band_eV": 1.24}]}, "structure": {"cell": {"a": 6.486, "b": 5.617, "c": 5.187}, "sites": [["Mg", "2a", 0, 0.1659, 0], ["Zn", "2a", 0, 0.8307, 0.4997], ["Zn", "4b", 0.2499, 0.3342, 0.5], ["O", "2a", 0, 0.1657, 0.6195], ["O", "2a", 0, 0.8339, 0.1175], ["O", "4b", 0.2487, 0.3326, 0.1178]], "relaxed_in": "r²SCAN", "starting_structure": "a calculated one from the Alexandria database"}, "ground_state": {"method": "r²SCAN", "program": "our DFT code", "energy_above_hull_meV_per_atom": 24, "magnetic_order": "none"}, "notes_on_the_results": {"notes": ["VASP then ran HSE06 on three of the defect's structures and on the perfect cell, with the atoms held. Those are the states that were stable in r²SCAN or might become so, and the hybrid hasn't tested any other charge. The valence-band top is the perfect cell's highest level, moved by r²SCAN's step from its k-point to the true top, and the gap of 3.2 eV is HSE06's by our DFT code.", "As the Fermi level rises through the gap, the defect's charge goes from +2 to 0. (+2/0) lies 1.96 eV above the valence-band top and 1.24 eV below the conduction-band bottom. It takes more than one electron at once (negative U), and there the charge +1 lies 0.19 eV higher. No negative state was found to be stable in the gap.", "Counting from the valence-band top, the study from r²SCAN's energies, in the same gap, has (+2/0) at 1.94 eV.", "At a charge of +2, its nearest Mg (at first 1.97 Å away) moves about 0.75 Å outwards, and its 3 nearest Zn (at first 1.98 Å away) move about 0.45 Å outwards. At a charge of 0, its nearest Mg (at first 1.97 Å away) moves about 0.1 Å outwards, and its 3 nearest Zn (at first 1.98 Å away) move about 0.25 Å inwards.", "No run was made at a negative charge, since the search stops where PBEsol shows no level of the defect's own for more electrons, so such a state isn't ruled out.", "HSE06 often makes so wide a gap too narrow, by a few tenths of an eV or, in the widest, by over 2 eV, so levels may lie further from one edge or both than is given, and one just inside the true gap may be missed."]}, "run_times": {"this_property": ["Our DFT code, r²SCAN single point (16 atoms, 48 k-points): 11 s on 4 vCPUs (AMD EPYC).", "Our DFT code, HSE06 single point with band energies (16 atoms, 54 k-points, bands at 1 k-point): 48 s on 16 vCPUs (AMD EPYC).", "Our DFT code, r²SCAN single point with band energies (16 atoms, 108 k-points, bands at 4 k-points): 14 s on 4 vCPUs (AMD EPYC).", "Our DFT code, r²SCAN DFPT Γ-point phonons, permittivity and Born charges with their ground state (16 atoms, 96 k-points, further k-points of its own for the field's response): 77 s on 16 vCPUs (AMD EPYC).", "pydefect, finite-size charge corrections, 10 runs: 2 to 3 s each on 4 vCPUs (AMD EPYC), summing to 25 s.", "Its runs, timed or not, include those on the perfect crystal, and the semilocal search for the defect's structures."]}}